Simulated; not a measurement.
{"formula": "Pd2Pt3Ga8", "space_group": "Cmmm", "property": "relaxed structure and formation energy", "method": {"name": "r²SCAN", "program": "our DFT code", "known_error": "On alloys and other crystals with few anions or none in our tests, it missed measured formation enthalpies by 0.05 eV per atom and volumes by 1.5% on average. Its competing phases and elements may have used any of our builds. Put on one zero, their energies agreed within 0.13 meV per atom in nine of ten, but about one magnetic run in fifty ended in another state."}, "notes": ["A learned potential took the relaxation's first steps, and DFT finished it. No distortion of lower symmetry was looked for, except any that an order of spins or orbitals brings, so the crystal may be unstable against one.", "The values with spin–orbit coupling rest on a further run, with no atom moved. All the others leave it out. In our tests on six compounds, our DFT code and VASP differed by 0.01 eV per atom on average in the coupling's effect on the formation energy.", "The hull is built from a list of measured and predicted phases of these elements, in the same method. Most of those were relaxed by a learned potential and then loosely by DFT, which in a few left the potential's cell as it was.", "In our tests the cohesive energies of 22 transition metals missed by 0.4 eV per atom on average, and a compound carries its elements' errors in proportion.", "The states at the Fermi level are averaged over about 0.1 eV.", "A label such as Pt1 counts that element's sites, in the structure's order.", "The formation energy is relative to fcc Pd (ferromagnetic in r²SCAN, unlike the real metal; the moments lower that metal by about 10 meV per Pd atom), fcc Pt and α-Ga.", "Our list of phases has no other structure of this formula, so none was compared."], "structure": {"cell": {"a": 8.436, "b": 11.965, "c": 4.262}, "sites": [["Pd", "4i", 0, 0.2467, 0], ["Pt", "2a", 0, 0, 0], ["Pt", "4h", 0.2474, 0, 0.5], ["Ga", "4j", 0, 0.1353, 0.5], ["Ga", "4j", 0, 0.3753, 0.5], ["Ga", "8p", 0.2366, 0.3723, 0]], "relaxed_in": "r²SCAN", "before_relaxation": {"source": "a calculated one from the Alexandria database", "space_group": "Cmmm", "cell": {"a": 8.593, "b": 11.983, "c": 4.34}, "sites": [["Pd", "4i", 0, 0.2454, 0], ["Pt", "2a", 0, 0, 0], ["Pt", "4h", 0.2486, 0, 0.5], ["Ga", "4j", 0, 0.1345, 0.5], ["Ga", "4j", 0, 0.3746, 0.5], ["Ga", "8p", 0.2358, 0.3721, 0]]}}, "values": {"formation_energy_eV_per_atom": -0.537, "energy_above_hull_meV_per_atom": 101, "cohesive_energy_eV_per_atom": 4.23, "band_gap_eV": 0.0, "states_at_fermi_level_per_eV_per_atom": 0.36, "unenhanced_sommerfeld_coefficient_mJ_per_K2_per_mol_of_atoms": 0.85, "density_g_per_cm3": 10.47, "volume_Å3_per_atom": 16.54, "magnetic_order": "none", "formation_energy_with_spin_orbit_eV_per_atom": -0.523, "band_gap_with_spin_orbit_eV": 0.0, "states_at_fermi_level_with_spin_orbit_per_eV_per_atom": 0.37, "dimensions_of_bonding": 3, "is_polar": false, "nearest_neighbours_Å": {"Pd–Ga": 2.5, "Pt–Ga": 2.6}, "neighbours": {"Pd": "8 Ga at 2.50 to 2.64 Å and 1 Pt at 2.95 Å", "Pt1": "8 Ga (4 at 2.68 and 4 at 2.70 Å), 2 Pd at 2.95 Å and 4 Pt at 2.98 Å", "Pt2": "8 Ga (2 at 2.60, 4 at 2.63 and 2 at 2.64 Å) and 2 Pt at 2.98 Å", "Ga1": "2 Pd at 2.51 Å, 4 Pt (2 at 2.64 and 2 at 2.68 Å) and 5 Ga (1 at 2.87 and 4 at 3.08 Å)", "Ga2": "2 Pt at 2.60 Å, 2 Pd at 2.63 Å and 6 Ga (1 at 2.87, 4 at 2.92 and 1 at 2.98 Å)", "Ga3": "2 Pd at 2.50 and 2.64 Å, 3 Pt (2 at 2.63 and 1 at 2.70 Å) and 6 Ga at 2.92 to 3.08 Å"}, "lowest_mixture_of_other_formulas": [{"formula": "PtGa2", "space_group": "Fm-3m", "share_of_atoms": 0.692, "formation_energy_eV_per_atom": -0.63, "structure_is_from": "the Materials Project"}, {"formula": "PdGa", "space_group": "P2_13", "share_of_atoms": 0.308, "formation_energy_eV_per_atom": -0.656, "structure_is_from": "the Materials Project"}], "energy_above_that_mixture_meV_per_atom": 101}, "notes_on_the_results": {"notes": ["No lower state came from starting with parallel spins."]}, "run_times": {"relaxation_and_ground_state": ["The learned potential PET-MAD, first guess at the structure, which DFT may not use (13 atoms): 9 s on 4 vCPUs (AMD EPYC).", "Our DFT code, r²SCAN single point, 4 runs (13 atoms): from 16 s (144 k-points, light settings) to 34 s (144 k-points, spin-polarised, light settings) on 4 vCPUs (Intel Xeon), summing to 1.8 min.", "Our DFT code, r²SCAN single point (13 atoms, 432 k-points): 13 s on 16 vCPUs (Intel Xeon).", "Our DFT code, r²SCAN relaxation, 2 runs (13 atoms): 15 s (225 k-points, 6 steps) and 21 s (432 k-points, 5 steps) on 16 vCPUs (Intel Xeon).", "Our DFT code, r²SCAN single point with band energies (13 atoms, 224 k-points, bands at 168 k-points): 32 s on 16 vCPUs (Intel Xeon).", "Our DFT code, r²SCAN single point with density of states (13 atoms, 96 k-points, 768-point k-mesh for the density of states): 14 s on 16 vCPUs (Intel Xeon).", "Our DFT code, r²SCAN+SOC single point with density of states (13 atoms, 96 k-points, 768-point k-mesh for the density of states): 87 s on 16 vCPUs (Intel Xeon).", "Together these used 56 vCPU-minutes."]}}